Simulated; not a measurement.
{"formula": "KCuZrS3", "space_group": "Cmcm", "property": "point defect", "of": {"defect": "S vacancy", "site": ["S", "8f", 0, 0.379, 0.5544]}, "method": {"name": "DD-RSH-CAM supercell at one k-point, with the atoms held where r²SCAN left them after a search in PBEsol, and corrected for its size", "program": "VASP 6.6.1, with our DFT code for the band gap and the permittivities, and pydefect 0.10.1 for the correction", "known_error": "Seven anion vacancies' levels were 0.2 eV from measured ones on average."}, "notes": ["The remaining notes are on the crystal's structure and ground state.", "r²SCAN puts Cu's and Ag's filled d levels too high, so such a compound's gap is typically 0.6 to 1.1 eV too narrow, and can close."], "caution": "Some of these results are doubtful; see the notes after them.", "values": {"stable_charges": null, "transition_levels": null}, "structure": {"cell": {"a": 3.753, "b": 14.108, "c": 9.807}, "sites": [["K", "4c", 0, 0.2557, 0.25], ["Cu", "4c", 0, 0.5342, 0.25], ["Zr", "4a", 0, 0, 0], ["S", "4c", 0, 0.9368, 0.25], ["S", "8f", 0, 0.379, 0.5544]], "relaxed_in": "r²SCAN", "starting_structure": "a calculated one from the Materials Project"}, "ground_state": {"method": "r²SCAN", "program": "our DFT code", "energy_above_hull_meV_per_atom": 0, "magnetic_order": "none"}, "notes_on_the_results": {"notes": ["Charges from +2 to 0 were calculated, in a supercell of 60 atoms whose images lie 9.8 Å apart. There, at one mean-value k-point, away from Γ, VASP relaxed seven defect structures with PBEsol, and then, with r²SCAN, the best at each charge that the defect held. A relaxation stops, often at its first step in the second functional, once it is predicted to gain under 4 meV more in the first or 8 meV in the second, and that gain is counted. One that runs out of steps may have up to 50 meV left. The size correction (after Kumagai and Oba) uses a static permittivity of 7 to 56 by axis. Of two sites it is on the one that is lowest at a charge of +2, by 0.37 eV in PBEsol. Its other charges were started only there, and on another site its levels may differ.", "VASP then ran DD-RSH-CAM on three of the defect's structures and on the perfect cell, with the atoms held. Those are the states that were stable in r²SCAN or might become so, and the hybrid hasn't tested any other charge. The valence-band top is the perfect cell's highest level, moved by r²SCAN's step from its k-point to the true top, and the gap of 1.9 eV is DD-RSH-CAM's by our DFT code. DD-RSH-CAM's share of exact exchange falls from 100% at short range to 14% at long range, which is the inverse of the crystal's electronic permittivity, and is half way between at 0.4 Å. Where a band edge is made of d levels whose shell isn't full, DD-RSH-CAM's gap can be far too wide: by 1 to 3 eV in the monoxides from MnO to NiO (Liu et al., 2020, J. Phys.: Condens. Matter 32, 015502). In our tests it is 0.7 eV too wide in TiO₂, whose shell is empty, and in LiCoO₂, whose cobalt has no moment, it is 6.5 eV where HSE06 gives 4.2. In our tests DD-RSH-CAM gives Cu₂O its measured gap, but makes those of CuCl, CuBr and CuI 0.5 to 0.8 eV too wide.", "Its levels in DD-RSH-CAM aren't settled, since at a charge of +1 a carrier has a wide orbital, which in so small a cell gains up to 0.2 eV too much by exchange with itself.", "Counting from the valence-band top, the study from r²SCAN's energies, in HSE06's gap of 1.5 eV, has (+2/+1) at 1.02 eV; (+1/0) unsettled at 1.34 eV. That puts (+2/+1) 0.47 eV below HSE06's conduction-band bottom. That study's energy at a charge of +1 isn't plain r²SCAN's, whose self-interaction tends to spread a carrier. The trapped electron's energy is taken from its orbital, as calculated in the same structure without that carrier. Not all of that study's levels are settled.", "These further numbers aren't settled. By DD-RSH-CAM's own states, at +2, +1 and 0, (+2/+1) lies 0.34 eV below the conduction-band bottom, and (+1/0) lies 0.25 eV below the conduction-band bottom. The energy of so spread an electron depends on the cell. At its one k-point, the perfect crystal's lowest empty level lies 0.15 eV above the conduction-band bottom, and the electron gains up to 0.23 eV by exchange with itself."]}, "run_times": {"this_property": ["Our DFT code, r²SCAN DFPT permittivity and Born charges with their ground state (12 atoms, 120 k-points, 675-point k-mesh for the density and further k-points of its own for the field's response): 1.8 min on 16 vCPUs (AMD EPYC).", "Our DFT code, RPA@r²SCAN dielectric matrix at one q-point with its ground state (12 atoms, 3 k-points, 1,083 empty bands, 150 eV screening cutoff): 16 s on 16 vCPUs (AMD EPYC).", "Our DFT code, DD-RSH-CAM single point (12 atoms, 81 k-points): 98 s on 16 vCPUs (AMD EPYC).", "Our DFT code, DD-RSH-CAM's screened stand-in single point with band energies (12 atoms, 81 k-points, bands at 2 k-points): 4.3 min on 16 vCPUs (Intel Xeon).", "Our DFT code, r²SCAN single point (12 atoms, 48 k-points): 14 s on 4 vCPUs (Intel Xeon Platinum 8375C).", "Our DFT code, HSE06 single point with band energies (12 atoms, 81 k-points, bands at 2 k-points): 2.0 min on 16 vCPUs (Intel Xeon).", "Our DFT code, r²SCAN single point with band energies (12 atoms, 80 k-points, bands at 4 k-points): 18 s on 4 vCPUs (Intel Xeon).", "Our DFT code, r²SCAN DFPT Γ-point phonons, permittivity and Born charges with their ground state (12 atoms, 120 k-points, 675-point k-mesh for the density and further k-points of its own for the field's response): 2.8 min on 16 vCPUs (AMD EPYC).", "pydefect, finite-size charge corrections, 11 runs: 2 to 8 s each on 4 vCPUs, summing to 33 s.", "Its runs, timed or not, include those on the perfect crystal, and the semilocal search for the defect's structures."]}}